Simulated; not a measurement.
{"material": "anatase TiO₂, as a (101) film at +3% biaxial strain", "wanted": "its permittivity, soft modes and gap, as a capacitor's dielectric", "series": ["anatase TiO₂, as a (hkl) film at +3% biaxial strain: the film's plane changes", "anatase TiO₂, as a (101) film under biaxial strain: the strain changes"], "method": "Plane-wave PAW DFT in VASP 6.6.1 (a patched build, r10), at 0 K and without spin, in a neutral periodic cell, Ti₈O₁₆. It has a cutoff of 600 eV, mostly the GW potentials, a correction for Pulay stress, and 8 k-points, moved a quarter of a step off Γ. The learned potential PET-MAD searched for distortions from 33 shaken starts, and PBEsol relaxed its lowest minimum. Each functional relaxed the atoms and the lattice itself, and went on downhill wherever a vibration at Γ was unstable, alone or with a strain, whose stiffness was taken from the learned potential. So only distortions with this cell's period were tried. The film is a bulk cell with no surfaces, which can stretch and shear out of its plane. Its strain is counted from the stress-free cell's lattice in the same functional, made tetragonal at its own volume, and is positive in tension. Force constants are by central differences: along all 69 directions in PBEsol, and along the soft and polar ones (16 in r²SCAN+rVV10 and 16 in the LDA) in the others, with PBEsol's between the rest. Optical permittivities and Born charges are by perturbation theory, which VASP doesn't have for meta-GGAs. So each permittivity that is labelled r²SCAN+rVV10 has that functional's structure and forces, but PBEsol's optical part and Born charges on that structure. For fields of 1 MV/cm, the atoms are relaxed at fixed strain under the field's forces on their zero-field Born charges, with the symmetry that the field leaves. Gaps are on a finer mesh through Γ. A hybrid's is for the r²SCAN+rVV10 structure, as PBEsol's gap there plus the hybrid's change from it on a coarse mesh. The dielectric-dependent hybrid is PBE0 with its share of exact exchange set to 1 over PBEsol's mean optical permittivity there.", "definitions": "Permittivities are relative and at fixed strain, for one domain with classical ions at 0 K, and have no part from moving walls, hopping defects or carriers. a, b and c are the conventional axes of the ideal anatase structure, as this cell deforms them. Where it shears them, values along a, b and c are along the three perpendicular directions that lie nearest to them. A mean is a third of the trace. A numerical range is for every force constant being 0.1 eV/Å² stiffer or softer, and a permittivity is given as over a value where a direction that carries a dipole is too flat to resolve. The permittivity between two fields is the change in electric displacement over the change in field, each applied to the relaxed cell. An axis's soft mode is the lowest transverse vibration that gives at least a tenth of the ions' permittivity along it, or else the one that gives most. Where several give about a tenth, a slight change in the forces can change which that is. Even with no strain, a film's plane can split equal vibrations, and so their share. A negative frequency is an imaginary one. A polar distortion is one that allows a polarisation which the ions on their ideal sites wouldn't, and may be only a dopant's off-centring. Shifts are from the nearest ideal sites, less the anions' mean shift. Their polarisation has no part from the electrons, and includes that of the atoms that move around a dopant or vacancy, which isn't ferroelectricity. Space groups hold within 0.012 Å, and coordinations are Hoppe's effective ones. A cell's framework is the bonds of the cations on Ti's sites, up to 1.3 times each one's mean length. The cell counts as its phase while it keeps most of the ideal framework's bonds, gains few others, and keeps roughly its shape, so it may be tilted, distorted, or rebuilt around a dopant.", "known_errors": ["Against measurements, where the first method is judged by marks that were set beforehand. In these checks alone, a cell with any polar distortion counts as having a 1/ε of 0, since none of the measured crystals is ferroelectric.", "1/ε of rutile, anatase, SnO₂ and GeO₂ at room temperature, in r²SCAN+rVV10, PBEsol and the LDA: 7 values are off by a mean 27%, 31% and 21%, or with signs −23%, −31% and −19% (mark 20%). That misses.", "1/ε of rutile, titanates and BaZrO₃ under 50 K, in r²SCAN+rVV10, PBEsol and the LDA: 6 values are off by a mean 32%, 49% and 31%, or with signs −27%, −49% and −2.7% (mark 20%). That misses.", "1/ε between undoped oxides or their axes, in r²SCAN+rVV10, PBEsol and the LDA: 20 changes are off by 23%, 24% and 26% of their mean size (mark 50%); the sign is right in 20, 20 and 20 of 20 (mark 80%). That passes. Scored again afterwards, with each polar cell's own permittivity: 20 changes are off by 24%, 26% and 26% of their mean size; the sign is right in 20, 19 and 20 of 20.", "Anatase's soft mode under strain, with no measurement on strained rutile, in r²SCAN+rVV10, PBEsol and the LDA: 3 changes are off by 113%, 121% and 62% of their mean size (mark 50%); the sign is right in 3, 3 and 3 of 3 (mark 100%). That misses.", "SrTiO₃'s permittivity between ±1 MV/cm at room temperature, from a fit that is probably extrapolated, and which of two directions in rutile a field lowers more, in r²SCAN+rVV10, PBEsol and the LDA: 1 value is off by 39%, 54% and 17%, or with signs 39%, 54% and 17% (mark 30%); the sign is right in 1, 1 and 1 of 1 (mark 100%). That misses.", "Undoped oxides' soft modes at room temperature, in r²SCAN+rVV10, PBEsol and the LDA: 11 values are off by a mean 17%, 27% and 15%, or with signs −14%, −27% and −9% (mark 15%). That misses.", "Lattice constants from rutile to RuO₂, IrO₂ and SnO₂, in r²SCAN+rVV10, PBEsol and the LDA: 6 changes are off by 10%, 17% and 16% of their mean size (mark 20%); the sign is right in 6, 6 and 6 of 6 (mark 100%). That passes.", "Undoped oxides' lattice constants at room temperature, in r²SCAN+rVV10, PBEsol and the LDA: 12 values are off by a mean 0.2%, 0.3% and 1.2%, or with signs −0.2%, −0.3% and −1.2% (mark 0.5%). That passes.", "Undoped oxides' optical permittivity, which for the first method is PBEsol's on its structure, in r²SCAN+rVV10, PBEsol and the LDA: 7 values are off by a mean 15%, 16% and 15%, or with signs 15%, 16% and 15% (mark 10%). That misses.", "Undoped oxides' gaps, mostly optical ones, in HSE06, the dielectric-dependent hybrid, r²SCAN+rVV10, PBEsol and the LDA: 18 values are off by a mean 8%, 6%, 29%, 42% and 40%, or with signs −2.6%, 3.0%, −29%, −42% and −40% (mark 10%); 11 changes are off by 38%, 20%, 38%, 48% and 43% of their mean size (mark 50%); the sign is right in 10, 11, 10, 9 and 10 of 11 (mark 80%). That passes.", "A ferroelectric cell's permittivity is that of one frozen domain. So a dopant or strain that makes it more polar can lower it here, and yet raise it at room temperature, by bringing the Curie point nearer. No such permittivity has a check against measurements.", "A finer k-mesh moved a soft mode's force constant by up to 0.1 eV/Å² in rutile, anatase and SrTiO₃, which is about 3% of a permittivity of 100, and 30% of one of 1,000. Equivalent axes can differ by as much. Four cases were repeated whole on finer meshes, which moved their gaps by under 1%.", "In the first 63 repeats in Quantum ESPRESSO, with other potentials, PBEsol's 1/ε differed by a median 3%. Soft crystals differed more: KTaO₃'s permittivity was about 330 here and 2,500 there, and BaO's 109 and 75.", "The learned potential slightly favours polar forms. Of the first 135 cells that were searched again from another seed, two ended lower, by 1 and 4 meV per formula unit. "], "static_permittivity_normal_to_the_film": {"r²SCAN+rVV10": 44.2, "PBEsol": 46.7, "LDA": 39.9}, "static_permittivity_along_a_b_c": {"r²SCAN+rVV10": [48.9, 135, 28.3], "PBEsol": [51.3, 173, 30.0], "LDA": [44.1, 117, 28.1]}, "mean_static_permittivity": {"r²SCAN+rVV10": 70.8, "PBEsol": 84.6, "LDA": 62.9}, "optical_permittivity_along_a_b_c": {"PBEsol on the r²SCAN+rVV10 structure": [7.12, 6.54, 6.27], "PBEsol": [7.11, 6.51, 6.25], "LDA": [7.13, 6.58, 6.28]}, "normal to the film": {"static_permittivity's_numerical_range": {"r²SCAN+rVV10": [43.8, 44.6], "PBEsol": [46.3, 47.1], "LDA": [39.6, 40.2]}, "permittivity_between_fields_of_±1_MV_per_cm": {"r²SCAN+rVV10": 44.1, "PBEsol": 46.5, "LDA": 39.8}, "polarisation_gained_in_each_field_uC_per_cm2": {"r²SCAN+rVV10": [3.82, 3.82], "PBEsol": [4.03, 4.03], "LDA": [3.44, 3.44]}, "energy_stored_in_each_field_J_per_cm3": {"r²SCAN+rVV10": [1.9, 1.9], "PBEsol": [2.01, 2.01], "LDA": [1.71, 1.71]}}, "soft_mode_along_a_b_c_per_cm": {"r²SCAN+rVV10": [279, 151, 322], "PBEsol": [268, 133, 309], "LDA": [282, 161, 329]}, "its_share_of_the_ions'_permittivity": {"r²SCAN+rVV10": [0.75, 0.97, 0.96], "PBEsol": [0.74, 0.97, 0.96], "LDA": [0.65, 0.95, 0.96]}, "the_cell's_lowest_and_highest_optical_vibration_per_cm": {"PBEsol": [46, 787]}, "gap_eV": {"r²SCAN+rVV10": 2.6, "PBEsol": 2.2, "LDA": 2.18, "HSE06": 3.72, "dielectric-dependent hybrid": 3.54}, "dielectric-dependent_hybrid's_share_of_exact_exchange": 0.151, "space_group": {"r²SCAN+rVV10": "C2/m", "PBEsol": "C2/m", "LDA": "C2/m"}, "a_b_c_A": {"r²SCAN+rVV10": [3.701, 3.888, 9.758], "PBEsol": [3.694, 3.883, 9.786], "LDA": [3.671, 3.855, 9.683]}, "angles_deg": {"r²SCAN+rVV10": [90.0, 92.0, 90.0], "PBEsol": [90.0, 92.0, 90.0], "LDA": [90.0, 92.1, 90.0]}, "volume_per_formula_unit_A3": {"r²SCAN+rVV10": 35.09, "PBEsol": 35.07, "LDA": 34.23}, "mean_polar_shift_of_Ti_along_a_b_c_A": {"r²SCAN+rVV10": [0.0, 0.0, 0.0], "PBEsol": [0.0, 0.0, 0.0], "LDA": [0.0, 0.0, 0.0]}, "as_a_film": {"normal_along_a_b_c": [0.93, 0.0, 0.37], "mean_stress_in_the_plane_GPa": {"r²SCAN+rVV10": 8.1, "PBEsol": 7.6, "LDA": 8.4}, "energy_over_the_stress-free_cell_meV_per_formula_unit": {"r²SCAN+rVV10": 54.6, "PBEsol": 50.7, "LDA": 54.8}}, "what_explains_them_in_r²SCAN+rVV10": {"by_element": {"Ti": {"mean_bond_A": 1.958, "shortest_bond_A": 1.904, "coordination": 5.9, "largest_shift_A": 0.06, "mean_PBEsol_born_charge_along_a_b_c_e": [6.79, 6.13, 5.67]}, "O": {"largest_shift_A": 0.05, "mean_PBEsol_born_charge_along_a_b_c_e": [-3.4, -3.07, -2.84]}}, "framework's_bonds": {"ideal": 48, "lost": 0, "new": 0}, "valence_edge": {"over_the_mean_potential_at_the_oxygen_cores_eV": 122.22, "elements'_shares": {"O": 0.97}}, "conduction_edge": {"over_the_mean_potential_at_the_oxygen_cores_eV": 124.82, "elements'_shares": {"Ti": 0.98}}}, "changes": {"from": "anatase TiO₂, as a (101) film at 0% biaxial strain", "1000 over the static permittivity normal to the film": {"r²SCAN+rVV10": 4.0, "PBEsol": 4.4, "LDA": 5.0, "methods_agree_on_the_sign": "yes"}, "1000 over the mean static permittivity": {"r²SCAN+rVV10": -6.9, "PBEsol": -7.5, "LDA": -6.5, "methods_agree_on_the_sign": "yes"}, "the permittivity between fields of ±1 MV/cm normal to the film": {"r²SCAN+rVV10": -9.3, "PBEsol": -11.8, "LDA": -9.8, "methods_agree_on_the_sign": "yes"}, "the gap, in eV": {"r²SCAN+rVV10": 0.05, "PBEsol": 0.06, "LDA": 0.07, "HSE06": 0.03, "dielectric-dependent hybrid": 0.04, "methods_agree_on_the_sign": "yes"}}, "r²SCAN+rVV10_structure": {"cell_A": [[3.701, 3.888, -0.057], [3.701, -3.888, -0.057], [0.187, 0.0, -9.756]], "fractional_positions": {"Ti": "0.0038 0.5038 0.4949; 0.5038 0.0038 0.4949; 0.2462 0.2462 0.2551; 0.0038 0.0038 0.9949; 0.2462 0.7462 0.7551; 0.7462 0.2462 0.7551; 0.7462 0.7462 0.2551; 0.5038 0.5038 0.9949", "O": "0.9954 0.4954 0.2955; 0.9974 0.4974 0.7060; 0.9954 0.9954 0.7955; 0.4954 0.9954 0.2955; 0.2526 0.2526 0.0440; 0.2546 0.2546 0.4545; 0.4974 0.9974 0.7060; 0.9974 0.9974 0.2060; 0.2526 0.7526 0.5440; 0.2546 0.7546 0.9545; 0.4954 0.4954 0.7955; 0.7526 0.2526 0.5440; 0.7526 0.7526 0.0440; 0.7546 0.7546 0.4545; 0.7546 0.2546 0.9545; 0.4974 0.4974 0.2060"}}, "run_times": ["a search with the learned potential PET-MAD, 2 runs (24 atoms): 60 to 80 s each on 16 vCPUs (AMD EPYC).", "PBEsol relaxation in VASP, 4 runs (24 atoms): 126 to 194 s each on 16 vCPUs (AMD EPYC, Intel Xeon).", "PBEsol forces on displaced atoms in VASP, 2 runs (24 atoms): 558 to 832 s each on 16 vCPUs (AMD EPYC).", "r²SCAN+rVV10 relaxation in VASP, 2 runs (24 atoms): 640 to 923 s each on 16 vCPUs (AMD EPYC, Intel Xeon).", "PBEsol permittivity and Born charges by perturbation theory in VASP, 3 runs (24 atoms): 684 to 895 s each on 16 vCPUs (AMD EPYC).", "r²SCAN+rVV10 forces on displaced atoms in VASP, 3 runs (24 atoms): 898 to 941 s each on 16 vCPUs (AMD EPYC).", "r²SCAN+rVV10 relaxation under constant forces in VASP (24 atoms): 785 s on 16 vCPUs (AMD EPYC).", "r²SCAN+rVV10 levels on a fine mesh in VASP (24 atoms): 447 s on 16 vCPUs (AMD EPYC).", "PBEsol relaxation under constant forces in VASP (24 atoms): 141 s on 16 vCPUs (AMD EPYC).", "PBEsol levels on a fine mesh in VASP, 3 runs (24 atoms): 252 to 345 s each on 16 vCPUs (AMD EPYC).", "LDA relaxation in VASP, 2 runs (24 atoms): 190 to 302 s each on 16 vCPUs (AMD EPYC, Intel Xeon).", "LDA forces on displaced atoms in VASP, 2 runs (24 atoms): 273 to 302 s each on 16 vCPUs (AMD EPYC, Intel Xeon).", "LDA permittivity and Born charges by perturbation theory in VASP (24 atoms): 534 s on 16 vCPUs (AMD EPYC).", "LDA relaxation under constant forces in VASP (24 atoms): 172 s on 16 vCPUs (AMD EPYC).", "LDA levels on a fine mesh in VASP (24 atoms): 229 s on 16 vCPUs (AMD EPYC).", "HSE06 single point in VASP, 2 runs (24 atoms): 485 to 557 s each on 32 vCPUs (AMD EPYC, Intel Xeon).", "dielectric-dependent hybrid single point in VASP (24 atoms): 649 s on 32 vCPUs (AMD EPYC)."]}